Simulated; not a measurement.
{"material": "NbIr on β-Ga₂O₃(010)", "family": "contacts to zinc oxide and gallium oxide", "design": {"semiconductor": "beta-Ga2O3", "face": "(010)", "contact": "NbIr"}, "name": "NbIr on β-Ga₂O₃(010)", "semiconductor": "beta-Ga2O3", "semiconductor_face": "(010)", "contact": "NbIr", "contact_structure": "relaxed from COD 2310164", "contact_space_group": "P4/mmm", "spin": "none, so any magnetic order is left out", "terminating_element": null, "segregated_element": null, "method": "Periodic cells of alternating semiconductor and contact, each with two interfaces and its own orientation of the contact, which takes the strain. The learned potential PET-MAD chose each cell's endings and arrangement. The DFT code then relaxed all but the semiconductor's middle in r²SCAN (PAW, 480 eV). A barrier joins r²SCAN's Fermi level to the bulk's HSE06 band edges through the electrostatic potential in that middle. It and the interface energy are means of the cell's two interfaces. The interface energy is against the bulk semiconductor and the strained contact, whose strain energy is the learned potential's, at the chemical potentials given, which are in the middle of any range that is left free, and against the pure element for any added atoms. That with no reservoir has each cell at the potentials that favour it least, of those that the two crystals allow. A relaxation has settled once its forces are under 0.12 eV/Å and the next step promises under 0.03 eV, or once they are under 0.35 eV/Å and two steps have gained under 0.03 eV.", "check_against_measurements": {"summary": "This method failed its comparison with measurements on such contacts. Against published electron barriers of 28 contacts on ZnO and β-Ga₂O₃, it was 0.57 eV off (root mean square), and 0.28 eV too low on average. The difference between two contacts was 0.75 eV off, which is worse than the 0.25 eV of predicting none, as it makes barriers vary with the metal far more than measured ones do. Compounds and interface energies are unchecked. That comparison came before the search was made to favour stoichiometric faces, and a rerun of most of its cases was still worse than predicting none. The calculated gaps of ZnO and β-Ga₂O₃ are only 2.50 and 4.19 eV, against a measured 3.35 (as quoted in Allen's thesis, University of Canterbury, 2008) and 4.88 (as quoted by Mock et al., Physical Review B 96, 245205, 2017), so hole barriers are probably too low. So these values are this method's, and aren't known to be a real contact's.", "properties": {}}, "notes": ["with one cell, the barrier is that of the arrangement found, and another search could give a different one", "every interface is clean and at 0 K; the search lets the outer 3 to 4 Å of each crystal mix, which for a reactive metal can take up most or all of the contact, as that may be only 11 Å thick", "the search is short and can miss the lowest arrangement, and the barriers have no image lowering or band bending", "the k-mesh is shifted to leave out the zone's centre, so states at a band's very edge aren't sampled; a negative barrier means that the Fermi level lies in the band, and its size is rough", "in choosing the cells, any more or less O than a stoichiometric face has was priced at whichever end of the semiconductor's range of chemical potentials favours it least"], "caution": "Some of these results are doubtful; see the notes after them.", "electron_barrier_eV": 0.31, "hole_barrier_eV": 3.87, "hse06_band_gap_eV": 4.19, "interface_energy_J_per_m2": 0.37, "interface_energy_with_no_reservoir_J_per_m2": 1.39, "values_are": "means over the cells", "cells_without_a_result": 0, "barrier_standard_error_eV": 0.27, "barrier_standard_error_is": "from the 0.27 eV by which such a contact's cells usually scatter", "chemical_potentials_against_the_elements_eV": {"Ga": -2.61, "O": -1.74, "Nb": -0.59, "Ir": -0.59}, "cells": [{"contact_face": "(100)", "contact_strains_percent": [2.5, 1.5], "area_angstrom2": 69.1, "formula": "Ga66Ir24Nb30O102", "electron_barrier_eV": 0.31, "hole_barrier_eV": 3.87, "interface_energy_J_per_m2": 0.37, "k_mesh": [6, 2, 1], "largest_force_eV_per_angstrom": 0.11, "relaxation_settled": true, "thickest_mixed_layer_angstrom": 0.0, "contact_atoms": 54, "contact_atoms_over_3.6_angstrom_from_the_semiconductors": 30, "structure_from_the_learned_potential": {"lattice_angstrom": [[5.808, 0.0, 0.0], [2.884, 11.902, 0.0], [-0.025, 3.964, 38.455]], "species": ["Nb", "Nb", "Nb", "Nb", "Nb", "Nb", "Ir", "Ir", "Ir", "Ir", "Ir", "Ir", "Nb", "Nb", "Nb", "Nb", "Nb", "Nb", "O", "O", "O", "O", "Ga", "Ga", "O", "O", "Ga", "O", "O", "O", "O", "O", "O", "Ga", "Ga", "Ga", "Ga", "Ga", "Ga", "O", "O", "O", "O", "O", "O", "Ga", "Ga", "O", "O", "O", "O", "O", "O", "Ga", "Ga", "Ga", "Ga", "Ga", "Ga", "Ga", "Ga", "O", "O", "O", "O", "O", "O", "Ga", "Ga", "Ga", "Ga", "O", "O", "O", "O", "O", "O", "Ga", "Ga", "Ga", "Ga", "O", "O", "O", "O", "O", "O", "Ga", "Ga", "Ga", "Ga", "O", "O", "O", "O", "O", "O", "Ga", "Ga", "Ga", "Ga", "O", "O", "O", "O", "O", "O", "Ga", "Ga", "Ga", "Ga", "O", "O", "O", "O", "O", "O", "Ga", "Ga", "Ga", "Ga", "O", "O", "O", "O", "O", "O", "Ga", "Ga", "Ga", "Ga", "O", "O", "O", "O", "O", "O", "Ga", "Ga", "Ga", "Ga", "O", "O", "O", "O", "O", "O", "Ga", "Ga", "Ga", "Ga", "O", "O", "O", "O", "O", "O", "Ga", "Ga", "O", "O", "O", "O", "O", "O", "Ga", "Ga", "Ga", "Ga", "Ga", "Ga", "O", "O", "O", "O", "O", "O", "Ga", "O", "O", "Ga", "Ga", "O", "O", "O", "O", "Nb", "Nb", "Nb", "Nb", "Nb", "Nb", "Ir", "Ir", "Ir", "Ir", "Ir", "Ir", "Nb", "Nb", "Nb", "Nb", "Nb", "Nb", "Ir", "Ir", "Ir", "Ir", "Ir", "Ir", "Nb", "Nb", "Nb", "Nb", "Nb", "Nb", "Ir", "Ir", "Ir", "Ir", "Ir", "Ir"], "cartesian_positions_angstrom": [[1.467, 5.948, -16.498], [7.274, 9.922, -16.502], [1.463, 1.977, -16.494], [4.371, 5.949, -16.499], [4.361, 1.969, -16.439], [4.378, 9.928, -16.439], [5.813, 3.956, -15.02], [2.915, 7.946, -15.019], [2.902, 11.897, -14.974], [5.807, 7.946, -14.859], [2.925, 3.945, -14.846], [5.807, 11.899, -14.819], [7.251, 5.947, -13.759], [4.346, 5.952, -13.747], [7.254, 9.908, -13.715], [1.44, 1.988, -13.711], [4.51, 1.973, -13.606], [4.183, 9.92, -13.605], [2.871, 6.0, -12.16], [5.826, 5.908, -12.158], [5.938, 2.043, -12.152], [2.757, 9.858, -12.153], [2.954, 3.98, -12.083], [5.735, 7.922, -12.083], [2.842, 1.993, -12.049], [5.855, 9.91, -12.05], [2.904, -0.0, -12.034], [7.162, 11.867, -10.722], [1.531, 0.033, -10.721], [7.136, 8.014, -10.691], [1.556, 3.887, -10.691], [4.166, 4.02, -10.63], [4.525, 7.882, -10.631], [2.909, 7.042, -10.629], [5.783, 4.86, -10.631], [7.46, 9.99, -10.552], [1.234, 1.909, -10.551], [4.287, 1.055, -9.212], [4.405, 10.845, -9.211], [2.724, 2.082, -9.146], [5.968, 9.819, -9.146], [2.839, 5.998, -9.13], [5.856, 5.903, -9.131], [2.82, 9.916, -9.1], [5.871, 1.985, -9.101], [2.976, 4.062, -9.052], [5.716, 7.839, -9.053], [4.305, 0.053, -7.652], [4.389, 11.848, -7.652], [7.126, 8.017, -7.629], [1.566, 3.881, -7.63], [4.189, 4.003, -7.587], [4.502, 7.898, -7.589], [2.892, 7.026, -7.583], [5.8, 4.875, -7.584], [7.347, 10.03, -7.574], [1.343, 1.87, -7.574], [4.348, 10.84, -6.089], [4.343, 1.062, -6.089], [2.982, 4.058, -6.039], [5.709, 7.843, -6.04], [2.742, 9.947, -6.089], [5.949, 1.954, -6.09], [5.93, 9.841, -6.11], [2.761, 2.06, -6.11], [2.841, 5.989, -6.084], [5.855, 5.912, -6.085], [5.802, 4.873, -4.557], [2.89, 7.029, -4.557], [7.328, 10.013, -4.557], [1.364, 1.888, -4.557], [4.192, 3.996, -4.557], [4.5, 7.906, -4.557], [1.58, 3.888, -4.557], [7.111, 8.013, -4.557], [4.309, 0.045, -4.557], [4.382, 11.857, -4.557], [4.339, 10.824, -3.038], [4.352, 1.078, -3.038], [2.982, 4.062, -3.038], [5.709, 7.839, -3.038], [2.729, 9.947, -3.038], [5.962, 1.955, -3.038], [5.926, 9.839, -3.038], [2.766, 2.062, -3.038], [2.847, 5.996, -3.038], [5.844, 5.906, -3.038], [5.802, 4.873, -1.519], [2.89, 7.029, -1.519], [7.328, 10.013, -1.519], [1.364, 1.888, -1.519], [4.192, 3.996, -1.519], [4.5, 7.906, -1.519], [1.58, 3.888, -1.519], [7.111, 8.013, -1.519], [4.309, 0.045, -1.519], [4.382, 11.857, -1.519], [4.339, 10.824, 0.0], [4.352, 1.078, 0.0], [2.982, 4.062, 0.0], [5.709, 7.839, 0.0], [2.729, 9.947, 0.0], [5.962, 1.955, 0.0], [5.926, 9.839, 0.0], [2.766, 2.062, 0.0], [2.847, 5.996, 0.0], [5.844, 5.906, 0.0], [5.802, 4.873, 1.519], [2.89, 7.029, 1.519], [7.328, 10.013, 1.519], [1.364, 1.888, 1.519], [4.192, 3.996, 1.519], [4.5, 7.906, 1.519], [1.58, 3.888, 1.519], [7.111, 8.013, 1.519], [4.309, 0.045, 1.519], [4.382, 11.857, 1.519], [4.339, 10.824, 3.038], [4.352, 1.078, 3.038], [2.982, 4.062, 3.038], [5.709, 7.839, 3.038], [2.729, 9.947, 3.038], [5.962, 1.955, 3.038], [5.926, 9.839, 3.038], [2.766, 2.062, 3.038], [2.847, 5.996, 3.038], [5.844, 5.906, 3.038], [5.802, 4.873, 4.557], [2.89, 7.029, 4.557], [7.328, 10.013, 4.557], [1.364, 1.888, 4.557], [4.192, 3.996, 4.557], [4.5, 7.906, 4.557], [1.58, 3.888, 4.557], [7.111, 8.013, 4.557], [4.309, 0.045, 4.557], [4.382, 11.857, 4.557], [4.348, 10.84, 6.089], [4.343, 1.061, 6.09], [2.982, 4.058, 6.04], [5.709, 7.844, 6.039], [2.741, 9.948, 6.09], [5.949, 1.955, 6.089], [5.93, 9.842, 6.11], [2.761, 2.06, 6.111], [2.842, 5.989, 6.084], [5.855, 5.913, 6.083], [1.343, 1.871, 7.574], [7.348, 10.031, 7.576], [5.8, 4.877, 7.583], [2.892, 7.026, 7.583], [4.503, 7.898, 7.587], [4.189, 4.006, 7.588], [1.565, 3.882, 7.629], [7.127, 8.019, 7.63], [4.39, 11.85, 7.652], [4.306, 0.054, 7.654], [5.716, 7.841, 9.052], [2.976, 4.063, 9.053], [5.87, 1.987, 9.099], [2.821, 9.918, 9.101], [5.855, 5.905, 9.129], [2.84, 6.0, 9.13], [2.724, 2.084, 9.148], [5.967, 9.821, 9.146], [4.405, 10.848, 9.212], [4.286, 1.057, 9.213], [1.23, 1.913, 10.551], [7.46, 9.993, 10.552], [5.782, 4.863, 10.629], [2.908, 7.043, 10.63], [4.526, 7.881, 10.628], [4.166, 4.022, 10.629], [7.136, 8.015, 10.691], [1.555, 3.888, 10.69], [1.53, 0.038, 10.721], [7.163, 11.869, 10.724], [2.903, 0.002, 12.033], [5.852, 9.912, 12.044], [2.84, 1.996, 12.048], [5.736, 7.921, 12.082], [2.955, 3.982, 12.082], [5.936, 2.047, 12.155], [2.757, 9.857, 12.154], [2.868, 6.0, 12.16], [5.824, 5.905, 12.16], [4.505, 1.977, 13.61], [4.187, 9.921, 13.608], [1.435, 1.989, 13.716], [7.255, 9.91, 13.714], [4.344, 5.949, 13.749], [1.441, 5.946, 13.762], [5.793, 11.901, 14.821], [2.911, 3.947, 14.86], [5.793, 7.948, 14.855], [2.889, 11.898, 14.974], [5.8, 3.953, 15.018], [2.901, 7.943, 15.02], [4.362, 9.927, 16.432], [4.345, 1.967, 16.435], [4.353, 5.948, 16.493], [1.449, 1.975, 16.496], [7.259, 9.92, 16.491], [1.45, 5.948, 16.495], [2.907, 3.955, 17.795], [5.807, 3.952, 17.833], [5.801, 7.937, 17.772], [5.797, 11.894, 17.784], [2.903, 7.943, 17.848], [2.894, 11.896, 17.816], [4.354, 5.945, 19.228], [1.45, 5.948, 19.217], [7.254, 9.913, 19.235], [4.362, 1.977, 19.212], [4.35, 9.916, 19.22], [1.458, 1.982, 19.237], [2.904, 3.963, 20.671], [5.808, 3.962, 20.639], [5.798, 7.914, 20.608], [5.794, 11.902, 20.661], [2.901, 7.92, 20.684], [2.895, 11.906, 20.622]]}, "structure_relaxed_in_r2scan": {"lattice_angstrom": [[5.808, 0.0, 0.0], [2.884, 11.902, 0.0], [-0.09, 3.971, 38.415]], "species": ["Nb", "Nb", "Nb", "Nb", "Nb", "Nb", "Ir", "Ir", "Ir", "Ir", "Ir", "Ir", "Nb", "Nb", "Nb", "Nb", "Nb", "Nb", "O", "O", "O", "O", "Ga", "Ga", "O", "O", "Ga", "O", "O", "O", "O", "O", "O", "Ga", "Ga", "Ga", "Ga", "Ga", "Ga", "O", "O", "O", "O", "O", "O", "Ga", "Ga", "O", "O", "O", "O", "O", "O", "Ga", "Ga", "Ga", "Ga", "Ga", "Ga", "Ga", "Ga", "O", "O", "O", "O", "O", "O", "Ga", "Ga", "Ga", "Ga", "O", "O", "O", "O", "O", "O", "Ga", "Ga", "Ga", "Ga", "O", "O", "O", "O", "O", "O", "Ga", "Ga", "Ga", "Ga", "O", "O", "O", "O", "O", "O", "Ga", "Ga", "Ga", "Ga", "O", "O", "O", "O", "O", "O", "Ga", "Ga", "Ga", "Ga", "O", "O", "O", "O", "O", "O", "Ga", "Ga", "Ga", "Ga", "O", "O", "O", "O", "O", "O", "Ga", "Ga", "Ga", "Ga", "O", "O", "O", "O", "O", "O", "Ga", "Ga", "Ga", "Ga", "O", "O", "O", "O", "O", "O", "Ga", "Ga", "Ga", "Ga", "O", "O", "O", "O", "O", "O", "Ga", "Ga", "O", "O", "O", "O", "O", "O", "Ga", "Ga", "Ga", "Ga", "Ga", "Ga", "O", "O", "O", "O", "O", "O", "Ga", "O", "O", "Ga", "Ga", "O", "O", "O", "O", "Nb", "Nb", "Nb", "Nb", "Nb", "Nb", "Ir", "Ir", "Ir", "Ir", "Ir", "Ir", "Nb", "Nb", "Nb", "Nb", "Nb", "Nb", "Ir", "Ir", "Ir", "Ir", "Ir", "Ir", "Nb", "Nb", "Nb", "Nb", "Nb", "Nb", "Ir", "Ir", "Ir", "Ir", "Ir", "Ir"], "cartesian_positions_angstrom": [[1.727, 5.961, -16.489], [7.501, 9.934, -16.501], [1.723, 1.972, -16.518], [4.634, 5.948, -16.5], [4.622, 1.974, -16.44], [4.606, 9.916, -16.461], [6.001, 3.966, -14.99], [3.083, 7.95, -14.979], [3.083, 11.894, -14.948], [5.974, 7.95, -14.834], [3.126, 3.924, -14.799], [5.963, 11.917, -14.78], [7.17, 5.888, -13.764], [4.266, 6.02, -13.759], [7.236, 9.914, -13.718], [1.365, 1.999, -13.719], [4.432, 1.95, -13.612], [4.17, 9.938, -13.619], [2.81, 5.984, -12.14], [5.771, 5.9, -12.145], [5.893, 2.065, -12.139], [2.757, 9.844, -12.143], [2.982, 3.972, -12.078], [5.732, 7.929, -12.086], [2.753, 1.993, -12.012], [5.892, 9.915, -12.009], [2.918, 0.002, -12.025], [7.161, 11.864, -10.68], [1.532, 0.037, -10.699], [7.124, 8.009, -10.631], [1.555, 3.892, -10.636], [4.168, 4.008, -10.594], [4.513, 7.885, -10.612], [2.9, 7.039, -10.636], [5.779, 4.858, -10.631], [7.472, 9.99, -10.566], [1.206, 1.911, -10.578], [4.28, 1.057, -9.204], [4.407, 10.848, -9.217], [2.721, 2.08, -9.094], [5.963, 9.819, -9.096], [2.838, 6.0, -9.116], [5.845, 5.904, -9.117], [2.815, 9.927, -9.081], [5.875, 1.972, -9.081], [2.96, 4.06, -9.069], [5.714, 7.841, -9.074], [4.304, 0.051, -7.634], [4.385, 11.85, -7.642], [7.121, 8.015, -7.589], [1.562, 3.89, -7.589], [4.18, 4.011, -7.577], [4.504, 7.89, -7.578], [2.89, 7.022, -7.588], [5.792, 4.882, -7.588], [7.345, 10.03, -7.588], [1.345, 1.871, -7.591], [4.346, 10.841, -6.102], [4.345, 1.064, -6.098], [2.976, 4.056, -6.062], [5.713, 7.847, -6.065], [2.734, 9.96, -6.074], [5.958, 1.943, -6.076], [5.93, 9.846, -6.077], [2.761, 2.057, -6.073], [2.84, 5.99, -6.07], [5.847, 5.912, -6.07], [5.802, 4.873, -4.557], [2.89, 7.029, -4.557], [7.328, 10.013, -4.557], [1.364, 1.888, -4.557], [4.192, 3.996, -4.557], [4.5, 7.906, -4.557], [1.58, 3.888, -4.557], [7.111, 8.013, -4.557], [4.309, 0.045, -4.557], [4.382, 11.857, -4.557], [4.339, 10.824, -3.038], [4.352, 1.078, -3.038], [2.982, 4.062, -3.038], [5.709, 7.839, -3.038], [2.729, 9.947, -3.038], [5.962, 1.955, -3.038], [5.926, 9.839, -3.038], [2.766, 2.062, -3.038], [2.847, 5.996, -3.038], [5.844, 5.906, -3.038], [5.802, 4.873, -1.519], [2.89, 7.029, -1.519], [7.328, 10.013, -1.519], [1.364, 1.888, -1.519], [4.192, 3.996, -1.519], [4.5, 7.906, -1.519], [1.58, 3.888, -1.519], [7.111, 8.013, -1.519], [4.309, 0.045, -1.519], [4.382, 11.857, -1.519], [4.339, 10.824, 0.0], [4.352, 1.078, 0.0], [2.982, 4.062, 0.0], [5.709, 7.839, 0.0], [2.729, 9.947, 0.0], [5.962, 1.955, 0.0], [5.926, 9.839, 0.0], [2.766, 2.062, 0.0], [2.847, 5.996, 0.0], [5.844, 5.906, 0.0], [5.802, 4.873, 1.519], [2.89, 7.029, 1.519], [7.328, 10.013, 1.519], [1.364, 1.888, 1.519], [4.192, 3.996, 1.519], [4.5, 7.906, 1.519], [1.58, 3.888, 1.519], [7.111, 8.013, 1.519], [4.309, 0.045, 1.519], [4.382, 11.857, 1.519], [4.339, 10.824, 3.038], [4.352, 1.078, 3.038], [2.982, 4.062, 3.038], [5.709, 7.839, 3.038], [2.729, 9.947, 3.038], [5.962, 1.955, 3.038], [5.926, 9.839, 3.038], [2.766, 2.062, 3.038], [2.847, 5.996, 3.038], [5.844, 5.906, 3.038], [5.802, 4.873, 4.557], [2.89, 7.029, 4.557], [7.328, 10.013, 4.557], [1.364, 1.888, 4.557], [4.192, 3.996, 4.557], [4.5, 7.906, 4.557], [1.58, 3.888, 4.557], [7.111, 8.013, 4.557], [4.309, 0.045, 4.557], [4.382, 11.857, 4.557], [4.344, 10.842, 6.103], [4.344, 1.064, 6.098], [2.975, 4.055, 6.062], [5.712, 7.848, 6.064], [2.732, 9.961, 6.075], [5.957, 1.942, 6.076], [5.928, 9.847, 6.076], [2.76, 2.057, 6.073], [2.838, 5.99, 6.07], [5.846, 5.912, 6.07], [1.342, 1.871, 7.595], [7.342, 10.032, 7.588], [5.789, 4.881, 7.587], [2.888, 7.022, 7.586], [4.5, 7.891, 7.576], [4.178, 4.011, 7.577], [1.559, 3.889, 7.589], [7.118, 8.015, 7.589], [4.381, 11.85, 7.643], [4.301, 0.052, 7.635], [5.709, 7.842, 9.071], [2.957, 4.059, 9.068], [5.87, 1.972, 9.085], [2.809, 9.93, 9.082], [5.839, 5.904, 9.114], [2.832, 5.999, 9.114], [2.717, 2.081, 9.096], [5.957, 9.822, 9.095], [4.4, 10.85, 9.22], [4.274, 1.057, 9.207], [1.194, 1.911, 10.588], [7.462, 9.991, 10.566], [5.774, 4.86, 10.629], [2.89, 7.042, 10.631], [4.504, 7.888, 10.602], [4.164, 4.009, 10.595], [7.113, 8.01, 10.63], [1.548, 3.893, 10.636], [1.523, 0.039, 10.703], [7.152, 11.865, 10.684], [2.91, 0.005, 12.029], [5.878, 9.915, 12.008], [2.741, 1.996, 12.02], [5.71, 7.933, 12.08], [2.968, 3.974, 12.074], [5.886, 2.069, 12.152], [2.746, 9.835, 12.141], [2.827, 5.988, 12.136], [5.792, 5.907, 12.14], [4.416, 1.966, 13.627], [4.158, 9.933, 13.62], [1.354, 1.994, 13.731], [7.223, 9.907, 13.716], [4.301, 5.992, 13.755], [1.395, 5.921, 13.758], [5.923, 11.917, 14.773], [3.053, 3.934, 14.806], [5.916, 7.957, 14.832], [3.037, 11.882, 14.945], [5.948, 3.986, 14.976], [3.023, 7.929, 14.979], [4.547, 9.918, 16.457], [4.546, 1.979, 16.416], [4.53, 5.953, 16.503], [1.65, 1.97, 16.522], [7.445, 9.925, 16.492], [1.63, 5.966, 16.504], [3.016, 3.971, 17.763], [5.916, 3.947, 17.801], [5.905, 7.934, 17.759], [5.905, 11.902, 17.759], [3.014, 7.953, 17.826], [2.996, 11.91, 17.791], [4.426, 5.949, 19.213], [1.518, 5.955, 19.186], [7.306, 9.91, 19.225], [4.43, 1.982, 19.169], [4.399, 9.935, 19.203], [1.524, 1.997, 19.222], [3.007, 3.967, 20.652], [5.907, 3.972, 20.62], [5.906, 7.917, 20.595], [5.899, 11.908, 20.637], [3.008, 7.938, 20.668], [2.996, 11.927, 20.603]]}}], "notes_on_the_results": {"notes": ["the search could add or remove atoms at the chemical potentials given, as if from a reservoir, and the interface energy includes what that gained; had the two crystals been their only source, with pure elements left over, the same cells would give 1.39 J/m², or less if those elements reacted in turn", "the valence edge is the highest level on the k-mesh, without spin–orbit coupling, so the gap and the hole barrier may be a little over this method's converged values"]}, "run_times": ["structure search with the learned potential PET-MAD, 4 runs (195 to 222 atoms): 518 to 850 s each on 16 vCPUs (Intel Xeon).", "r²SCAN relaxation (222 atoms): 1,538 s on 16 vCPUs (Intel Xeon).", "r²SCAN single point (222 atoms): 1,463 s on 16 vCPUs (Intel Xeon)."]}